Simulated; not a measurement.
{"formula": "SrMgB2O5", "space_group": "P2_1/c", "property": "band gap under pressure", "method": {"name": "r²SCAN, from cells of slightly less and more volume with the shape and atoms relaxed, at 0 K", "program": "dft", "known_error": "In our tests of r²SCAN on nine mostly stiff crystals without moments, the gap's dE/d ln V was on average 1.0 eV from the measured one and its dE/dP 7 meV per GPa, though a soft crystal's error per GPa can be many times that."}, "notes": ["The remaining notes are on the crystal's structure and ground state.", "The gap in r²SCAN is typically 20 to 30% too narrow, by our tests."], "values": {"gap_slope_with_pressure_meV_per_GPa": 84.8, "gap_slope_with_log_volume_eV": -6.66, "least_direct_gap_slope_with_log_volume_eV": -6.62, "hydrostatic_bulk_modulus_GPa": 78.5}, "structure": {"cell": {"a": 6.466, "b": 5.333, "c": 12.036, "beta": 102.59}, "sites": [["Sr", "4e", 0.1852, 0.1097, 0.1905], ["Mg", "4e", 0.347, 0.5857, 0.3945], ["B", "4e", 0.183, 0.0904, 0.4325], ["B", "4e", 0.3558, 0.6334, 0.1172], ["O", "4e", 0.1281, 0.1817, 0.8845], ["O", "4e", 0.1514, 0.6226, 0.8699], ["O", "4e", 0.2849, 0.082, 0.5493], ["O", "4e", 0.3774, 0.6036, 0.2303], ["O", "4e", 0.3978, 0.6493, 0.5666]], "relaxed_in": "r²SCAN", "starting_structure": "a calculated one from the Materials Project"}, "ground_state": {"method": "r²SCAN", "program": "dft", "energy_above_hull_meV_per_atom": 0, "band_gap_eV": 5.52, "magnetic_order": "none"}, "notes_on_the_results": {"notes": ["With 2% less and more volume (steps of 0.02 in ln V), and the shape and atoms relaxed, the pressure changes by +1.62 and −1.52 GPa, which is a bulk modulus of 78.5 GPa. Each 1% of volume changes a by 0.70%, b by 0.18% and c by 0.11%, and the angles too.", "The r²SCAN gap changes by +135 meV when squeezed and by −131 meV when stretched, so dE/d ln V is −6.66 eV and dE/dP is 84.8 meV per GPa.", "The least direct gap changes by +134 meV when squeezed and by −130 meV when stretched, so its dE/d ln V is −6.62 eV and its dE/dP is 84.4 meV per GPa."]}, "run_times": {"this_property": ["r²SCAN relaxation in a fixed cell, 7 runs (36 atoms, 96 k-points): from 27 s (4 steps) to 39 s (6 steps) on 16 vCPUs (AMD EPYC), summing to 3.8 min.", "r²SCAN single point with band energies, 3 runs (36 atoms, 24 k-points, bands at 31 k-points): 9 to 13 s each on 16 vCPUs (AMD EPYC), summing to 33 s.", "Together these used 70 vCPU-minutes."]}}